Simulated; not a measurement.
{"formula": "Ba3Cu2Sc2O5S2", "space_group": "I4/mmm", "property": "dielectric response", "method": {"name": "r²SCAN perturbation theory, at 0 K", "program": "dft"}, "notes": ["Our six compounds of Cu had electronic permittivities 15 to 38% too high.", "The indices and the reflectance, at normal incidence, hold well below the gap and above the vibrations, and the polarisability is by Clausius and Mossotti's relation. A single permittivity is a mean over directions, and the single index and the reflectance follow from the mean electronic permittivity. The principal indices are listed lowest first, and the birefringence is their spread.", "Tensors have x along a and y in the plane of a and b, and a Born tensor is that of the atom at its site's listed position, with a row for each direction of the field. An element's sites are numbered in the structure's order.", "The listed frequencies are harmonic, at Γ and transverse, with each degenerate set given once. Stability away from Γ wasn't calculated.", "The remaining notes are on the crystal's structure and ground state.", "r²SCAN puts Cu's and Ag's filled d levels too high, so such a compound's gap is typically 0.8 to 1.5 eV too narrow, and can close."], "caution": "Some of these results are doubtful; see the notes after them.", "structure": {"cell": {"a": 4.136, "c": 27.257}, "sites": [["Ba", "2a", 0, 0, 0], ["Ba", "4e", 0, 0, 0.1462], ["Cu", "4d", 0, 0.5, 0.25], ["Sc", "4e", 0, 0, 0.4272], ["O", "2b", 0, 0, 0.5], ["O", "8g", 0, 0.5, 0.0832], ["S", "4e", 0, 0, 0.2969]], "relaxed_in": "r²SCAN", "starting_structure": "a calculated one from the Open Quantum Materials Database"}, "values": {"static_permittivity": 22.0, "electronic_permittivity": 5.35, "ionic_permittivity": 16.7, "refractive_index": 2.31, "principal_refractive_indices": [2.24, 2.349, 2.349], "birefringence": 0.109, "reflectance_below_the_gap": 0.157, "electronic_polarisability_Å3_per_formula_unit": 33.0, "static_permittivity_tensor": [[19.7, 0, 0], [0, 19.7, 0], [0, 0, 26.8]], "electronic_permittivity_tensor": [[5.52, 0, 0], [0, 5.52, 0], [0, 0, 5.02]], "born_charges_e": [{"site": "Ba1", "mean": 2.86, "tensor": [[2.68, 0, 0], [0, 2.68, 0], [0, 0, 3.23]]}, {"site": "Ba2", "mean": 2.76, "tensor": [[2.6, 0, 0], [0, 2.6, 0], [0, 0, 3.08]]}, {"site": "Cu", "mean": 0.83, "tensor": [[1.1, 0, 0], [0, 1.1, 0], [0, 0, 0.3]]}, {"site": "Sc", "mean": 4.11, "tensor": [[4.17, 0, 0], [0, 4.17, 0], [0, 0, 4.0]]}, {"site": "O1", "mean": -2.75, "tensor": [[-1.88, 0, 0], [0, -1.88, 0], [0, 0, -4.5]]}, {"site": "O2", "mean": -2.83, "tensor": [[-3.67, 0, 0], [0, -2.3, 0], [0, 0, -2.53]]}, {"site": "S", "mean": -2.1, "tensor": [[-2.3, 0, 0], [0, -2.3, 0], [0, 0, -1.69]]}], "infrared_active_frequencies_cm-1": [60, 73, 85, 122, 155, 157, 161, 171, 248, 301, 361, 468, 715], "permittivity_that_each_adds": [0.05, 3.85, 1.53, 1.11, 1.29, 0.1, 3.86, 0.02, 0.01, 3.27, 0.78, 0.61, 0.21], "other_optical_frequencies_cm-1": [44, 72, 97, 114, 180, 209, 225, 225, 257, 279, 299, 467, 488], "highest_polar_longitudinal_frequency_cm-1": 770}, "ground_state": {"method": "r²SCAN", "program": "dft", "energy_above_hull_meV_per_atom": 27, "magnetic_order": "none"}, "notes_on_the_results": {"notes": ["The k-mesh may be coarse for the vibrations. It wasn't refined further, since a small error in their forces would change the static permittivity by under 4%.", "Of the 16.7 that the ions add to the mean permittivity, 3.86 comes from the vibration at 161 cm⁻¹ (kinetic energy 56% S, 24% Ba and 10% O), 3.85 from that at 73 cm⁻¹ (44% Ba, 27% S and 25% Cu) and 3.27 from that at 301 cm⁻¹ (54% O and 45% Sc). The polar vibrations' mean frequency, weighted by what each adds and taken over inverse squares, is 114 cm⁻¹.", "The lowest optical vibration's kinetic energy is 86% Cu and 11% S, and the highest one's 89% O and 10% Sc.", "The structure's symmetry forbids piezoelectricity."], "on_the_method": {"known_error": "In our tests against measurements, in r²SCAN, electronic permittivities over 5, in transition metals' compounds, were typically 16% too high (12 crystals), and static ones from 20 to 40 were 16% off (20, mostly measured at room temperature)."}}, "run_times": {"this_property": ["r²SCAN DFPT Γ-point phonons, permittivity and Born charges with their ground state (14 atoms, 81 k-points, further k-points of its own for the field's response): 58 s on 16 vCPUs (Intel Xeon)."]}}